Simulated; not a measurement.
{"material": "amorphous SiO₂/largely crystalline HfO₂ with an oxide layer of 75% La and 25% Nb", "family": "dipole layers between amorphous silica and largely crystalline hafnia", "design": {"dopant": "Nb", "codopant": "La", "share": 75}, "added_cations_1e14_per_cm2": {"La": 5.44, "Nb": 1.81}, "method": "Learned potentials made this structure. NEP89 quenched the two films, and PET-MAD relaxed them, and then, with every mass set to 25 u, melted the middle of the stack at 5000 K, held it at 3200 K for 4.5 ps, cooled it to 1400 K in 9 ps and then to 100 K, and relaxed it. r²SCAN at 500 eV (PAW, Γ point, dipole correction) then relaxed it for up to 12 steps, towards 0.12 eV/Å. Atoms tagged 0 stayed where the potentials put them, and those tagged 2 moved as one body. The undoped stacks' and crystalline oxides' values were calculated beforehand in the DFT code, with the same PAW files. A threshold shift is the vacuum step of a blank, which is the same stack with a layer of HfO₂, less this stack's.", "check_against_measurements": "This method missed its check: for six elements, differences between mean shifts were 0.32 V off, where 0.25 was allowed and predicting no change gives 0.44. That supports a large change's direction, and not its size. The other quantities are unchecked. No measured shift was compared for Nb.", "limits": "There is no silicon channel, gate metal or fixed charge, and the layer was put at the interface by hand. The potentials have no explicit long-range electrostatics. PET-MAD's energies favour large dipoles more than r²SCAN's do, so it probably exaggerates differences between layers. The slab's free faces can set its gap. The melt's height is fixed by an assumed volume for each oxide, which the added thickness mostly repeats.", "note": "This is one small glass. Its step scatters from glass to glass by 0.6 to 1.2 V, depending on the layer, so only the mean of many is a prediction. A state's shares are as the DFT code divides it among the atoms, and another division would give other shares.", "zero_of_the_shifts": "The blank only adds HfO₂ to HfO₂, which should shift nothing, yet its vacuum step lies 0.26 ± 0.05 V from that of the stack with no layer, for an unknown cause. So the zero of these shifts is unsure by about that much, and those from the blank were mostly more negative than the measured ones.", "threshold_shift_of_all_cells_V": {"mean": -0.548, "standard_error": 0.065, "cells": 128, "mean_from_the_stack_with_no_layer": -0.283}, "r2SCAN": {"vacuum_step_hafnia_less_silica_eV": -0.778, "slab_gap_eV": 3.614, "highest_filled_state_shares": {"O": 0.95, "Si": 0.0, "Hf": 0.05, "La": 0.0, "Nb": 0.0}, "lowest_empty_state_shares": {"O": 0.35, "Si": 0.0, "Hf": 0.07, "La": 0.04, "Nb": 0.54}, "threshold_shift_V": -0.742, "largest_force_left_eV_per_angstrom": 0.045, "dopants": {"La": {"effective_coordination_number": 5.06, "oxygen_bond_angstrom": 2.434, "share_of_its_oxygens_on_Si": 0.36, "share_of_its_oxygens_on_Hf": 0.55}, "Nb": {"effective_coordination_number": 4.52, "oxygen_bond_angstrom": 1.902, "share_of_its_oxygens_on_Si": 0.0, "share_of_its_oxygens_on_Hf": 0.78}}, "Si_O_Si_bridges": 44, "oxygens_on_one_Si": 8, "O_O_bonds": 0}, "structure_from_the_learned_potentials": {"cell_angstrom": [10.5, 10.5, 30.0], "elements": "O Si O Si O O O Si O O Si Si O O Si Si O Si O Si O O O O O O Si O O Si Si O Si O O O O O O O O O Si O Si Si Si Si O O O O O O O O Si Si O O O O Si Si O O Si O O O O Si O O Hf O Hf O O O O O O O Hf Hf O Hf O O O O O O O O O O O Hf O Hf O O O Hf Hf O Hf O Hf O O O O Hf O O O O O Hf Hf Hf O Hf O Hf O O O O O Hf Hf O Hf Hf Hf O Hf O Hf O O O La O La O O O O La La O O Nb O Nb La La O O O O", "tags": "1001101011100111000101100011100111001000000110010111100010001011001111101211211111111112221221112222222121112221222121212221111122212112222111221111111111111111111111", "positions_angstrom": [[6.798, 1.773, 14.934], [8.084, 5.656, 6.802], [2.458, 1.23, 7.999], [0.677, 1.568, 12.266], [4.077, 6.378, 10.194], [4.621, 7.228, 5.708], [2.392, 3.254, 10.038], [8.967, 0.831, 7.387], [5.092, 6.522, 12.618], [6.021, 7.875, 10.5], [2.865, 3.537, 11.551], [7.81, 8.662, 7.004], [7.625, 8.585, 8.637], [8.518, 4.974, 12.872], [1.588, 6.458, 12.35], [6.603, 9.157, 9.765], [8.011, 5.58, 8.431], [2.859, 3.557, 5.97], [8.404, 7.239, 6.476], [8.955, 6.483, 12.401], [5.014, 1.647, 7.445], [8.512, 10.31, 13.434], [9.757, 9.373, 11.12], [6.356, 9.006, 6.372], [0.539, 3.223, 8.167], [4.599, 8.04, 8.171], [5.792, 2.483, 11.486], [9.298, 4.27, 10.401], [8.562, 6.64, 10.845], [5.016, 5.669, 6.122], [3.93, 6.607, 8.597], [5.631, 1.262, 12.508], [1.229, 7.389, 9.396], [2.404, 4.981, 12.274], [9.648, 1.973, 6.438], [4.716, 5.544, 7.699], [0.8, 0.852, 10.788], [10.43, 6.488, 9.155], [6.643, 5.344, 6.038], [5.637, 10.237, 8.961], [2.336, 6.854, 8.355], [2.965, 3.714, 7.581], [6.07, 1.26, 8.592], [7.242, 3.138, 11.78], [4.714, 7.425, 11.319], [10.417, 3.417, 6.648], [4.815, 8.59, 6.642], [8.456, 9.409, 12.118], [9.85, 0.458, 8.681], [7.34, 9.895, 11.031], [5.653, 9.787, 14.24], [2.054, 2.452, 12.437], [0.035, 6.401, 12.79], [3.967, 4.629, 5.375], [7.546, 1.38, 7.945], [0.984, 8.976, 9.246], [5.631, 0.928, 14.144], [3.644, 0.997, 6.856], [3.87, 9.921, 6.426], [9.304, 4.615, 6.418], [4.473, 3.456, 11.67], [1.226, 3.705, 5.666], [9.085, 5.716, 9.63], [8.742, 3.697, 11.832], [8.76, 9.914, 6.599], [3.258, 1.998, 5.61], [0.067, 10.161, 9.919], [4.029, 1.174, 14.512], [5.85, 2.145, 9.911], [9.842, 2.591, 12.368], [8.536, 4.028, 17.338], [2.073, 2.758, 8.533], [8.497, 7.883, 20.944], [3.191, 9.095, 22.804], [8.572, 3.688, 19.328], [8.416, 10.47, 20.427], [1.439, 7.981, 23.089], [2.42, 7.192, 13.5], [2.23, 8.59, 16.194], [10.448, 4.975, 19.323], [3.884, 8.737, 11.765], [6.968, 7.853, 18.717], [3.092, 2.338, 18.879], [8.659, 9.504, 16.594], [3.07, 0.991, 20.511], [3.316, 6.586, 20.463], [4.872, 2.49, 20.985], [10.19, 0.068, 24.192], [8.438, 4.165, 24.618], [4.937, 4.165, 24.625], [4.536, 3.993, 14.576], [8.441, 1.359, 24.567], [1.441, 9.419, 24.616], [4.959, 8.734, 16.954], [8.453, 2.466, 21.005], [1.465, 10.416, 20.812], [10.189, 9.095, 22.803], [8.438, 9.417, 24.618], [4.939, 6.608, 24.568], [3.191, 5.315, 24.194], [10.186, 1.318, 22.607], [3.191, 0.064, 24.195], [1.436, 6.609, 24.561], [4.977, 0.124, 20.144], [1.435, 1.361, 24.564], [10.26, 0.918, 20.529], [10.044, 6.668, 20.381], [10.342, 10.146, 18.773], [6.689, 0.066, 24.194], [3.192, 3.845, 22.803], [8.438, 2.73, 23.092], [10.153, 2.339, 19.058], [6.685, 3.846, 22.804], [3.191, 1.318, 22.612], [4.94, 9.416, 24.621], [1.375, 3.521, 19.089], [6.684, 6.569, 22.612], [6.682, 2.844, 19.17], [6.687, 9.097, 22.802], [1.444, 2.459, 20.955], [10.189, 6.567, 22.608], [8.438, 7.98, 23.092], [6.688, 5.314, 24.196], [3.947, 5.751, 14.052], [2.855, 4.725, 19.881], [1.407, 9.879, 17.607], [2.674, 5.884, 15.806], [8.483, 9.196, 18.681], [1.442, 4.167, 24.618], [3.19, 6.568, 22.61], [4.943, 1.359, 24.57], [5.257, 5.493, 19.978], [8.44, 6.606, 24.562], [4.717, 3.709, 19.302], [6.685, 6.868, 20.401], [10.19, 3.843, 22.803], [4.939, 7.978, 23.093], [1.441, 2.729, 23.09], [10.19, 5.315, 24.191], [1.276, 3.867, 17.139], [6.75, 1.213, 20.442], [3.037, 10.173, 18.65], [4.938, 2.728, 23.095], [6.688, 1.32, 22.61], [8.167, 5.422, 20.249], [4.856, 4.016, 17.337], [3.158, 2.704, 16.147], [0.73, 0.546, 13.5], [9.381, 0.773, 15.235], [4.894, 7.8, 20.979], [1.438, 7.332, 20.841], [8.126, 6.173, 15.686], [5.044, 6.7, 15.458], [6.62, 4.155, 15.862], [7.017, 8.194, 15.351], [4.769, 1.127, 17.118], [1.135, 0.797, 16.379], [3.515, 7.288, 16.702], [3.153, 7.105, 18.479], [5.037, 10.221, 18.139], [10.041, 5.708, 16.864], [3.102, 9.693, 13.609], [1.643, 7.163, 10.933], [6.888, 0.119, 18.488], [9.837, 7.5, 18.536], [8.302, 7.889, 12.936]]}, "structure_after_r2SCAN": {"cell_angstrom": [10.5, 10.5, 30.0], "elements": "O Si O Si O O O Si O O Si Si O O Si Si O Si O Si O O O O O O Si O O Si Si O Si O O O O O O O O O Si O Si Si Si Si O O O O O O O O Si Si O O O O Si Si O O Si O O O O Si O O Hf O Hf O O O O O O O Hf Hf O Hf O O O O O O O O O O O Hf O Hf O O O Hf Hf O Hf O Hf O O O O Hf O O O O O Hf Hf Hf O Hf O Hf O O O O O Hf Hf O Hf Hf Hf O Hf O Hf O O O La O La O O O O La La O O Nb O Nb La La O O O O", "tags": "1001101011100111000101100011100111001000000110010111100010001011001111101211211111111112221221112222222121112221222121212221111122212112222111221111111111111111111111", "positions_angstrom": [[6.795, 1.788, 14.78], [8.084, 5.656, 6.802], [2.458, 1.23, 7.999], [0.679, 1.574, 12.215], [4.091, 6.362, 10.18], [4.621, 7.228, 5.708], [2.373, 3.257, 10.026], [8.967, 0.831, 7.387], [5.148, 6.527, 12.56], [6.05, 7.86, 10.466], [2.86, 3.543, 11.529], [7.81, 8.662, 7.004], [7.625, 8.585, 8.637], [8.573, 4.945, 12.851], [1.592, 6.464, 12.321], [6.607, 9.162, 9.76], [8.011, 5.58, 8.431], [2.859, 3.557, 5.97], [8.404, 7.239, 6.476], [8.966, 6.475, 12.403], [5.014, 1.647, 7.445], [8.509, 10.326, 13.39], [9.78, 9.384, 11.11], [6.356, 9.006, 6.372], [0.539, 3.223, 8.167], [4.599, 8.04, 8.171], [5.791, 2.523, 11.425], [9.319, 4.257, 10.358], [8.564, 6.616, 10.846], [5.016, 5.669, 6.122], [3.93, 6.607, 8.597], [5.654, 1.256, 12.376], [1.225, 7.393, 9.385], [2.389, 4.984, 12.23], [9.648, 1.973, 6.438], [4.716, 5.544, 7.699], [0.832, 0.866, 10.737], [10.43, 6.488, 9.155], [6.643, 5.344, 6.038], [5.637, 10.237, 8.961], [2.336, 6.854, 8.355], [2.965, 3.714, 7.581], [6.07, 1.26, 8.592], [7.23, 3.193, 11.731], [4.737, 7.429, 11.281], [10.417, 3.417, 6.648], [4.815, 8.59, 6.642], [8.469, 9.417, 12.093], [9.85, 0.458, 8.681], [7.359, 9.904, 11.003], [5.684, 9.776, 14.096], [2.035, 2.477, 12.422], [0.05, 6.426, 12.795], [3.967, 4.629, 5.375], [7.546, 1.38, 7.945], [0.984, 8.976, 9.246], [5.655, 0.905, 14.0], [3.644, 0.997, 6.856], [3.87, 9.921, 6.426], [9.304, 4.615, 6.418], [4.465, 3.477, 11.602], [1.226, 3.705, 5.666], [9.09, 5.715, 9.624], [8.749, 3.689, 11.782], [8.76, 9.914, 6.599], [3.258, 1.998, 5.61], [0.078, 10.164, 9.907], [4.045, 1.143, 14.342], [5.858, 2.207, 9.851], [9.83, 2.566, 12.307], [8.595, 3.976, 17.029], [2.073, 2.758, 8.533], [8.528, 7.899, 20.614], [3.218, 9.083, 22.509], [8.603, 3.693, 19.025], [8.444, 10.486, 20.216], [1.465, 7.969, 22.794], [2.462, 7.199, 13.428], [2.256, 8.572, 15.935], [10.481, 4.971, 19.044], [3.888, 8.736, 11.673], [6.983, 7.845, 18.408], [3.114, 2.351, 18.581], [8.672, 9.501, 16.419], [3.106, 0.996, 20.221], [3.342, 6.574, 20.199], [4.896, 2.494, 20.696], [10.216, 0.056, 23.897], [8.464, 4.154, 24.323], [4.963, 4.153, 24.33], [4.558, 3.949, 14.36], [8.467, 1.348, 24.272], [1.468, 9.408, 24.321], [4.937, 8.727, 16.727], [8.491, 2.488, 20.712], [1.498, 10.428, 20.52], [10.215, 9.084, 22.508], [8.464, 9.406, 24.323], [4.965, 6.596, 24.273], [3.217, 5.303, 23.899], [10.212, 1.306, 22.312], [3.218, 0.053, 23.9], [1.462, 6.598, 24.266], [5.02, 0.127, 19.91], [1.461, 1.349, 24.269], [10.287, 0.934, 20.248], [10.084, 6.664, 20.082], [10.345, 10.162, 18.537], [6.716, 0.054, 23.899], [3.218, 3.834, 22.508], [8.464, 2.718, 22.797], [10.172, 2.34, 18.762], [6.712, 3.835, 22.51], [3.217, 1.307, 22.317], [4.966, 9.404, 24.326], [1.392, 3.513, 18.806], [6.71, 6.557, 22.317], [6.711, 2.874, 18.89], [6.713, 9.085, 22.507], [1.465, 2.462, 20.66], [10.215, 6.556, 22.313], [8.464, 7.969, 22.797], [6.714, 5.303, 23.901], [3.973, 5.717, 13.94], [2.872, 4.73, 19.592], [1.447, 9.786, 17.437], [2.687, 5.842, 15.649], [8.514, 9.19, 18.517], [1.468, 4.156, 24.323], [3.217, 6.557, 22.315], [4.969, 1.347, 24.275], [5.269, 5.512, 19.675], [8.467, 6.595, 24.267], [4.732, 3.716, 19.029], [6.703, 6.861, 20.103], [10.216, 3.832, 22.508], [4.965, 7.967, 22.798], [1.467, 2.718, 22.796], [10.216, 5.304, 23.896], [1.262, 3.831, 16.853], [6.784, 1.237, 20.158], [3.09, 10.18, 18.412], [4.964, 2.716, 22.8], [6.714, 1.309, 22.315], [8.192, 5.437, 19.929], [4.878, 4.027, 17.088], [3.187, 2.67, 15.947], [0.729, 0.536, 13.424], [9.387, 0.811, 15.194], [4.926, 7.801, 20.689], [1.461, 7.333, 20.578], [8.187, 6.179, 15.426], [5.09, 6.621, 15.351], [6.667, 4.171, 15.627], [7.033, 8.188, 15.232], [4.84, 1.118, 16.917], [1.208, 0.72, 16.239], [3.528, 7.278, 16.504], [3.092, 7.186, 18.269], [5.089, 10.203, 17.917], [10.126, 5.695, 16.562], [3.056, 9.694, 13.527], [1.64, 7.165, 10.911], [6.942, 0.128, 18.271], [9.936, 7.522, 18.257], [8.317, 7.899, 12.888]]}, "run_times": ["melt and quench of 2 cells with the learned potential PET-MAD, 64 runs (166 atoms): 2,450 to 6,468 s each on 4 vCPUs (AMD EPYC, Intel Xeon).", "r²SCAN relaxation, 128 runs (166 atoms): 124 to 1,191 s each on 16 vCPUs (AMD EPYC, Intel Xeon).", "HSE06 single point, 4 runs (166 atoms): 526 to 824 s each on 16 vCPUs (AMD EPYC, Intel Xeon)."]}